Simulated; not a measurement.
{"formula": "SrPtCu", "space_group": "Imma", "property": "optical response and colour of a metal", "method": {"name": "r²SCAN", "program": "dft", "known_error": "In our tests on 21 metals, its reflectance near 633 nm missed the measured one by 4 percentage points in the median, but by 19 to 28 in copper, TiN and AuAl₂, and in an earlier test by 38 in VN."}, "notes": ["The spectrum is that of independent particles, without local fields or spin–orbit coupling. The free electrons' damping isn't calculated, but taken as 0.1 eV. The transitions between bands are smeared by 0.1 eV, and their lifetimes, which would smooth peaks and dips, are left out.", "A reflectance is a flat surface's at normal incidence, and the colour is that of its mirror reflection in daylight. They and ε are means over polarisations. The film is free-standing and has that mean ε, and the sunlight is AM1.5G. The sphere is far smaller than the wavelength, and a value for a range is a mean over photon energy.", "r²SCAN puts the filled d bands of Cu too high, so any transitions from them begin too low, in a true metal by some tenths of an eV.", "The lowest plasmon is taken as the first energy at which ε₁ rises through zero with an ε₂ under 2, or under 5 if that zero is sharp. The strongest peak of energy loss can lie far higher. Over 8 eV ε₁ often grazes zero, so the plasmon can be many eV wide, and another zero could have counted. Its energy hasn't been tested against measurement."], "values": {"unscreened_plasma_energy_of_free_electrons_eV": 3.5, "least_unscreened_plasma_energy_over_polarisations_eV": 3.4, "polarisation_of_plasmon_and_onset": "none, as they are those of the mean ε", "lowest_plasmon_eV": 11.65, "interband_onset_eV": null, "reflectance_percent": {"450 nm": 51, "550 nm": 55, "633 nm": 58, "650 nm": 59}, "permittivity_at_633_nm": {"ε1": -4.9, "ε2": 19}, "interband_ε2": {"0.5 eV": 25, "0.75 eV": 36, "1 eV": 53, "1.25 eV": 38, "1.5 eV": 24, "2 eV": 18, "3 eV": 10, "5 eV": 5.2}, "plasmonic_quality_−ε1/ε2_at_633_nm": 0.26, "colour_CIELAB": {"L*": 79, "a*": 2, "b*": 4, "C*": 4}, "sunlight_absorbed_by_an_opaque_piece_percent": 41, "daylight_through_a_10_nm_film_percent": 29, "width_of_hyperbolic_range_eV": 0.0, "absorption_of_a_small_sphere_in_water_um2_per_um3": {"400 to 700 nm": 20, "700 to 1350 nm": 5.0}, "mean_interband_ε2_from_800_to_2500_nm": 37}, "structure": {"cell": {"a": 5.294, "b": 5.679, "c": 7.621}, "sites": [["Sr", "4e", 0, 0.25, 0.6253], ["Pt", "4a", 0, 0, 0], ["Cu", "4c", 0.25, 0.25, 0.25]], "relaxed_in": "r²SCAN", "starting_structure": "a calculated one from the Alexandria database"}, "ground_state": {"method": "r²SCAN", "program": "dft", "energy_above_hull_meV_per_atom": 52, "magnetic_order": "none"}, "notes_on_the_results": {"notes": ["The free electrons' plasma energy is 3.50 eV (3.4 along a, 3.5 along b and 3.6 along c). The mean ε₁ first rises through zero at 0.52 eV, but with an ε₂ of 34 that is too damped to count as a plasmon. The lowest zero that is sharp, or has little loss, is the plasmon at 11.65 eV. By axis, the lowest plasmons are: none under 8 eV (a zero at 0.50 eV is too damped) along a, none under 8 eV (a zero at 0.52 eV is too damped) along b and 7.75 eV (a zero at 0.53 eV is too damped) along c.", "Up to 8 eV, the mean ε₂ of the transitions between bands has a local peak of 53 at 1.0 eV. It is already over 1 at 0.3 eV, the lowest energy that is looked at, so no onset is given. A clear window, in which it stays under 1 just above the plasmon, is looked for only where the plasmon lies under 5 eV.", "At 633 nm, by axis, ε is −2.7 + 12i along a, −3.0 + 28i along b and −8.9 + 16i along c. Depending on the polarisation, it reflects 51% along a, 61% along b and 63% along c, a contrast of 13 points by the unrounded values.", "The absorption of a small sphere of it in water has no strong, clear peak between 0.5 and 5 eV, but rises to 73 μm² per μm³ by 5 eV. The sphere's plasmon needs ε₁ near −3.5 and a small ε₂.", "From 3.68 eV to 5.45 eV, ε₁ is negative for one polarisation and positive for another, and that is the widest of several such stretches. But to count as hyperbolic it has to be larger in size than ε₂ in both, and no such range is 0.05 eV wide. Within that stretch it comes nearest at 4.60 eV, where ε is 1.2 + 6.4i along a, −1.7 + 4.6i along b and −0.53 + 5.1i along c."]}, "run_times": {"this_property": ["r²SCAN single point with independent-particle optics (6 atoms, 8×8×8 k-mesh, 102 bands, k·p interpolation between the k-points): 96 s on 4 vCPUs (AMD EPYC)."]}}